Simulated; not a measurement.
{"formula": "In3GaBi", "space_group": "P2_1/m", "property": "Bader charges", "method": {"name": "r²SCAN+rVV10, with Bader's analysis of the density", "program": "our DFT code", "known_error": "In our tests on over 100 crystals, our DFT code's and VASP's mean charges of an element differed by 0.01 e in the median, and by about 0.3 e at most, in perchlorates, where our DFT code's match a calculation with all the electrons."}, "notes": ["Sites are numbered by element in the order of the structure's list, and are given only where an element's atoms differ by 0.05 e or more.", "A Bader charge is not an oxidation state: in a salt it's usually smaller, and in an alloy it also counts how the atoms share the space.", "Our own script averages the atoms' charges, and gives any maximum of the density on a bond between two like atoms of a non-metal or metalloid to those atoms.", "Electrons between the atoms, as in an electride, count as an atom's unless the density has a maximum there.", "The values leave out spin–orbit coupling."], "caution": "The crystal's structure or ground state is in some doubt; see the notes after the results.", "values": {"mean_charges_e": {"In": 0.16, "Ga": -0.18, "Bi": -0.3}, "charges_of_unlike_sites_e": {"In1": 0.08, "In2": 0.21, "In3": 0.19}, "mean_basin_volumes_Å3": {"In": 26.1, "Ga": 20.7, "Bi": 33.6}}, "structure": {"cell": {"a": 7.502, "b": 4.381, "c": 8.404, "beta": 106.06}, "sites": [["In", "2e", 0.097, 0.25, 0.4316], ["In", "2e", 0.3081, 0.25, 0.9489], ["In", "2e", 0.7075, 0.25, 0.7278], ["Ga", "2e", 0.965, 0.25, 0.0782], ["Bi", "2e", 0.6154, 0.25, 0.293]], "relaxed_in": "r²SCAN+rVV10", "starting_structure": "a calculated one from the Alexandria database"}, "ground_state": {"method": "r²SCAN+rVV10", "program": "our DFT code", "energy_above_hull_meV_per_atom": 58, "magnetic_order": "none"}, "notes_on_the_results": {"notes": ["The remaining notes are on the crystal's structure and ground state.", "Started from a learned potential's guess instead, DFT relaxes the crystal into another form, with space group P2_1/m and 27.51 Å³ per atom, which is 14 meV per atom lower, and which the energy above the hull doesn't count."]}, "run_times": {"this_property": ["Our DFT code, r²SCAN+rVV10 single point with Bader charges (10 atoms, 336 k-points): 23 s on 16 vCPUs (AMD EPYC)."]}}